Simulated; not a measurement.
{"formula": "CeIrSiH", "space_group": "P4/nmm", "property": "magnetic ground state among collinear orders", "method": {"name": "r²SCAN", "program": "dft", "known_error": "On compounds of Ce, Yb and the actinides in our tests, it told rightly whether a magnet has a net moment or is an antiferromagnet in 29 of 41, and gave moments to 30 of 43 that have no magnetic order. Its competing phases and elements may have used any of our builds. Put on one zero, their energies agreed within 0.13 meV per atom in nine of ten, but about one magnetic run in fifty ended in another state."}, "notes": ["The moments are spins alone, and a site's is that within a sphere whose radius is about 0.4 of its atom's shortest bond.", "The values with spin–orbit coupling rest on a further run, with no atom moved and the spins started along c. All the others leave it out. A small change in Ce's spin doesn't show that the coupling matters little.", "r²SCAN leaves the 4f electron of trivalent Ce at the Fermi level, which can make an insulator a metal. A partly filled 4f shell has several states in r²SCAN, and a calculation can end in one that is up to 0.1 eV per atom above the lowest.", "r²SCAN can give a metal moments that are too large, or that the real one lacks, and can choose the wrong order.", "The moment on Ce is the spin alone, without the orbital moment, which opposes the spin and is usually larger."], "caution": "Some of these results are doubtful; see the notes after them.", "structure": {"origin_choice": 2, "cell": {"a": 4.072, "c": 7.698}, "sites": [["Ce", "2c", 0.25, 0.25, 0.3333], ["Ir", "2a", 0.75, 0.25, 0], ["Si", "2c", 0.25, 0.25, 0.8345], ["H", "2b", 0.75, 0.25, 0.5]], "relaxed_in": "r²SCAN", "starting_structure": "a calculated one, made by putting other elements into a structure from the Materials Project or the Crystallography Open Database and relaxing it with the learned potential PET-OMat"}, "values": {"magnetic_order": "antiferromagnetic", "kind_of_order_is_decided_in_this_method": true, "net_moment_μB_per_formula_unit": 0.0, "site_moments_μB": {"Ce": [0.81, -0.81]}, "with_spin_orbit": {"sizes_of_spin_moments_μB": {"Ce": 0.78}}, "without_it_on_the_same_k_points": {"sizes_of_spin_moments_μB": {"Ce": 0.81}}, "list_of_orders_from_another_structure_or_filling": [{"order": "the ground state's order (spins opposed in half of the Ce–Ce pairs at 3.81 Å, half at 4.07 Å and half at 5.83 Å)", "energy_meV_per_magnetic_atom": -49}, {"order": "spins opposed in 1/4 of the Ce–Ce pairs at 3.81 Å, half at 4.07 Å and 3/4 at 5.83 Å", "energy_meV_per_magnetic_atom": -36}, {"order": "spins opposed in all of the Ce–Ce pairs at 3.81 Å, none at 4.07 Å and all at 5.83 Å", "energy_meV_per_magnetic_atom": -36}, {"order": "spins opposed in 3/4 of the Ce–Ce pairs at 3.81 Å, half at 4.07 Å and 3/4 at 5.83 Å", "energy_meV_per_magnetic_atom": -34}, {"order": "parallel spins", "energy_meV_per_magnetic_atom": 0}]}, "ground_state": {"method": "r²SCAN", "program": "dft", "energy_above_hull_meV_per_atom": 0}, "notes_on_the_results": {"notes": ["By their coarse meshes of k-points, the list's energies can be several meV off.", "Spins are opposed in half of the Ce–Ce pairs at 3.86 Å and in half at 4.07 Å. The spins form alternating (102) layers, 2.8 Å apart.", "This is the lowest state found from nine collinear starts. The list's distances and energies, per Ce, are from rougher runs with fewer k-points, on the structure to which parallel spins first relaxed. With the two compared states relaxed and with the full k-points, this state lies 9.6 meV per Ce below parallel spins. The list leaves out further states, from −32 up.", "Parallel spins gain 45 meV per Ce by a distortion that changes the crystal's symmetry, to which an opposed order led, and the comparison allows for that. Much of that gain may come from another filling of the f orbitals, and not from the atoms' moves.", "In its magnetic order, a distortion shifts atoms by up to 0.01 Å, which is averaged out in the structure that is given.", "The list is from before parallel spins gained 45 meV per Ce, so its differences hold much of that gain, and aren't couplings of the spins."]}}